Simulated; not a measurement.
{"material": "Sn on InP(001)", "family": "semiconductors under one contact", "design": {"semiconductor": "InP", "face": "(001)", "contact": "Sn"}, "name": "Sn on InP(001)", "semiconductor": "InP", "semiconductor_face": "(001)", "contact": "Sn", "contact_structure": "white tin", "contact_space_group": "I4_1/amd", "spin": "none, so any magnetic order is left out", "terminating_element": null, "segregated_element": null, "method": "Periodic cells of alternating semiconductor and contact, each with two interfaces and its own orientation of the contact, which takes the strain. The learned potential PET-MAD chose each cell's endings and arrangement. Our DFT code then relaxed all but the semiconductor's middle in r²SCAN (PAW, 480 eV). A barrier joins r²SCAN's Fermi level to the bulk's HSE06 band edges through the electrostatic potential in that middle, with spin–orbit coupling in the valence edge. It and the interface energy are means of the cell's two interfaces. The interface energy is against the bulk semiconductor and the strained contact, whose strain energy is the learned potential's, at the chemical potentials given, and against the pure element for any added atoms. A relaxation has settled once its forces are under 0.12 eV/Å and the next step promises under 0.03 eV, or once they are under 0.35 eV/Å and two steps have gained under 0.03 eV.", "check_against_measurements": {"summary": "The calculated electron barriers were compared with 84 published values, for cleanly laid metals and a few silicides on 16 semiconductors, and their difference between two semiconductors under one contact was 0.42 eV off (root mean square), or 0.38 eV without two partly finished cases. Diamond, SiC, GaN and ZnO were then set aside, as their barriers had been 0.6 to 1.2 eV off in separate checks of changing the contact, and on the other eleven it was 0.30 eV off, against 0.58 eV for predicting none, with barriers that were 0.16 eV too low on average, and nearly 0.4 eV on ZnS, ZnTe and CdTe. The difference between two contacts on one III–V crystal was worse than predicting none, and so was that between two nitrides or other such compounds on Si or Ge. On Ge, counting a later comparison, six of the seven contacts that were calculated under 0.35 eV measure 0.49 to 0.60. The ordered alloys, InAs, GaSb, AlSb, AlP, BP, BAs, BeTe, CdSe, the polar faces of CdS, compound contacts on any of these but Si and Ge, hole barriers, interface energies and the effect of changing the face are unchecked.", "properties": {"electron barrier": {"bar": "missed, with an error in a change of 0.42 eV, against a bar of 0.40 and 1.50 for predicting no change, once two partly finished cases are counted", "least_change_taken_as_resolved": "0.45 eV"}}, "failed": {"a barrier's change between two contacts on one III–V crystal": "an error in a change of 0.22 eV, against a bar of 0.40 and 0.17 for predicting no change", "a barrier's change between two nitrides or other such compounds on Si or Ge": "an error in a change of 0.36 eV, against a bar of 0.40 and 0.26 for predicting no change"}}, "notes": ["every interface is clean and at 0 K; the search lets the outer 3 to 4 Å of each crystal mix, which for a reactive metal can take up most or all of the contact, as that may be only 11 Å thick", "the search is short and can miss the lowest arrangement, and the barriers have no image lowering or band bending", "the k-mesh is shifted to leave out the zone's centre, so states at a band's very edge aren't sampled; a negative barrier means that the Fermi level lies in the band, and its size is rough", "VASP supplied the band edges' small steps from the k-mesh to the true extrema, and the spin–orbit shift"], "caution": "Some of these results are doubtful; see the notes after them.", "electron_barrier_eV": 0.27, "hole_barrier_eV": 1.07, "hse06_band_gap_eV": 1.34, "interface_energy_J_per_m2": 0.43, "values_are": "means over the cells", "cells_without_a_result": 0, "barrier_standard_error_eV": 0.09, "barrier_standard_error_is": "from these cells' scatter", "chemical_potentials_against_the_elements_eV": {"In": -0.38, "P": -0.38, "Sn": 0.0}, "cells": [{"contact_face": "(110)", "contact_strains_percent": [0.3, -1.7], "area_angstrom2": 104.6, "formula": "In48P52Sn64", "electron_barrier_eV": 0.27, "hole_barrier_eV": 1.06, "interface_energy_J_per_m2": 0.45, "k_mesh": [4, 2, 1], "largest_force_eV_per_angstrom": 0.089, "relaxation_settled": true, "thickest_mixed_layer_angstrom": 0.0, "contact_atoms": 64, "contact_atoms_over_3.6_angstrom_from_the_semiconductors": 50, "structure_from_the_learned_potential": {"lattice_angstrom": [[8.349, 0.0, 0.0], [0.0, 12.523, 0.0], [-0.557, 5.897, 42.15]], "species": ["Sn", "Sn", "Sn", "Sn", "Sn", "Sn", "Sn", "Sn", "Sn", "Sn", "Sn", "Sn", "Sn", "Sn", "Sn", "Sn", "P", "P", "P", "P", "In", "In", "In", "In", "In", "In", "P", "P", "P", "P", "P", "P", "In", "In", "In", "In", "In", "In", "P", "P", "P", "P", "P", "P", "In", "In", "In", "In", "In", "In", "P", "P", "P", "P", "P", "P", "In", "In", "In", "In", "In", "In", "P", "P", "P", "P", "P", "P", "In", "In", "In", "In", "In", "In", "P", "P", "P", "P", "P", "P", "In", "In", "In", "In", "In", "In", "P", "P", "P", "P", "P", "P", "In", "In", "In", "In", "In", "In", "P", "P", "P", "P", "P", "P", "In", "In", "In", "In", "In", "In", "P", "P", "P", "P", "P", "P", "Sn", "Sn", "Sn", "Sn", "Sn", "Sn", "Sn", "Sn", "Sn", "Sn", "Sn", "Sn", "Sn", "Sn", "Sn", "Sn", "Sn", "Sn", "Sn", "Sn", "Sn", "Sn", "Sn", "Sn", "Sn", "Sn", "Sn", "Sn", "Sn", "Sn", "Sn", "Sn", "Sn", "Sn", "Sn", "Sn", "Sn", "Sn", "Sn", "Sn", "Sn", "Sn", "Sn", "Sn", "Sn", "Sn", "Sn", "Sn"], "cartesian_positions_angstrom": [[1.962, 1.272, -15.694], [6.154, 11.23, -15.691], [6.325, 2.004, -15.606], [2.182, 10.494, -15.61], [6.274, 5.045, -15.405], [2.101, 7.465, -15.417], [6.218, 8.176, -15.435], [2.056, 4.324, -15.423], [8.238, 0.52, -13.777], [4.071, 11.996, -13.788], [4.211, 4.364, -13.533], [8.38, 8.147, -13.55], [8.307, 4.303, -13.392], [4.124, 8.21, -13.391], [4.211, 1.877, -12.241], [0.04, 10.629, -12.248], [8.35, 6.282, -11.772], [4.176, 6.236, -11.766], [4.162, 10.264, -11.859], [-0.014, 2.255, -11.856], [2.116, 2.076, -10.418], [6.294, 10.435, -10.423], [6.251, 2.043, -10.366], [2.078, 10.472, -10.369], [2.086, 6.267, -10.264], [6.262, 6.25, -10.264], [2.082, 4.139, -8.868], [6.256, 8.377, -8.868], [2.093, 0.021, -8.866], [6.27, 12.49, -8.868], [6.262, 4.129, -8.856], [2.089, 8.388, -8.856], [4.182, 12.54, -7.391], [4.168, 4.173, -7.38], [4.176, 8.363, -7.372], [0.005, 12.505, -7.39], [0.0, 4.158, -7.371], [-0.006, 8.351, -7.38], [4.176, 2.093, -5.906], [4.175, 6.263, -5.914], [4.176, 10.45, -5.911], [0.001, 2.069, -5.911], [0.001, 6.257, -5.916], [0.002, 10.427, -5.905], [6.262, 10.436, -4.428], [6.262, 2.087, -4.428], [6.262, 6.262, -4.428], [2.087, 10.436, -4.428], [2.087, 2.087, -4.428], [2.087, 6.262, -4.428], [6.262, 0.0, -2.952], [6.262, 4.174, -2.952], [6.262, 8.349, -2.952], [2.087, 0.0, -2.952], [2.087, 4.174, -2.952], [2.087, 8.349, -2.952], [0.0, 8.349, -1.476], [0.0, 12.524, -1.476], [0.0, 4.174, -1.476], [4.174, 8.349, -1.476], [4.174, 12.524, -1.476], [4.174, 4.174, -1.476], [0.0, 10.436, 0.0], [0.0, 2.087, 0.0], [0.0, 6.262, 0.0], [4.174, 10.436, 0.0], [4.174, 2.087, 0.0], [4.174, 6.262, 0.0], [2.087, 6.262, 1.476], [2.087, 10.436, 1.476], [2.087, 2.087, 1.476], [6.262, 6.262, 1.476], [6.262, 10.436, 1.476], [6.262, 2.087, 1.476], [2.087, 8.349, 2.952], [2.087, 0.0, 2.952], [2.087, 4.174, 2.952], [6.262, 8.349, 2.952], [6.262, 0.0, 2.952], [6.262, 4.174, 2.952], [4.174, 4.174, 4.428], [4.174, 8.349, 4.428], [4.174, 12.524, 4.428], [0.0, 4.174, 4.428], [0.0, 8.349, 4.428], [0.0, 0.0, 4.428], [4.175, 6.272, 5.908], [4.175, 10.437, 5.932], [4.172, 2.075, 5.899], [-0.001, 6.271, 5.902], [0.001, 10.437, 5.934], [0.002, 2.076, 5.907], [6.256, 2.061, 7.356], [6.265, 6.296, 7.364], [6.26, 10.441, 7.409], [2.092, 2.061, 7.364], [2.082, 6.291, 7.362], [2.088, 10.444, 7.409], [2.087, 4.175, 8.785], [6.255, 4.174, 8.777], [6.265, 8.352, 8.911], [6.262, 0.01, 8.908], [2.092, 0.008, 8.916], [2.084, 8.349, 8.903], [4.174, 4.203, 10.229], [8.34, 4.146, 10.216], [-0.002, 0.041, 10.393], [4.17, 8.318, 10.384], [8.353, 8.35, 10.397], [4.18, 0.024, 10.403], [4.166, 2.2, 11.799], [-0.023, 6.162, 11.766], [4.168, 6.192, 11.844], [8.334, 2.17, 11.846], [0.013, 10.472, 11.879], [4.18, 10.412, 11.865], [6.287, 5.714, 13.38], [2.098, 2.666, 13.376], [2.111, 10.474, 13.518], [6.226, 2.668, 13.395], [2.03, 5.701, 13.332], [6.267, 10.407, 13.484], [2.689, 0.366, 15.198], [6.885, 8.041, 15.197], [1.59, 8.009, 15.134], [5.733, 0.263, 15.163], [8.223, 1.922, 16.142], [4.161, 6.611, 16.185], [8.365, 5.027, 16.245], [4.185, 3.512, 16.196], [4.131, 9.867, 16.279], [8.359, 11.177, 16.279], [1.856, 0.458, 18.161], [6.075, 11.363, 18.207], [1.952, 3.526, 18.144], [5.988, 1.936, 18.164], [1.844, 6.706, 18.167], [6.119, 5.062, 18.198], [1.899, 9.776, 18.253], [6.065, 8.193, 18.189], [3.976, 1.943, 20.43], [8.033, 12.96, 20.32], [3.805, 5.066, 20.19], [8.069, 3.548, 20.239], [3.938, 8.19, 20.368], [8.065, 6.713, 20.296], [3.798, 11.332, 20.25], [8.076, 9.834, 20.37], [1.659, 1.879, 22.364], [5.894, 0.463, 22.41], [1.675, 5.038, 22.349], [5.882, 3.641, 22.413], [1.71, 8.165, 22.415], [5.866, 6.718, 22.346], [1.683, 11.308, 22.404], [5.813, 9.923, 22.364], [3.596, 3.71, 24.348], [7.822, 1.831, 24.419], [3.757, 6.82, 24.584], [7.969, 4.988, 24.615], [3.682, 9.989, 24.452], [7.727, 8.109, 24.34], [3.693, 13.108, 24.489], [7.909, 11.225, 24.53]]}, "structure_relaxed_in_r2scan": {"lattice_angstrom": [[8.349, 0.0, 0.0], [0.0, 12.523, 0.0], [-0.614, 5.894, 42.272]], "species": ["Sn", "Sn", "Sn", "Sn", "Sn", "Sn", "Sn", "Sn", "Sn", "Sn", "Sn", "Sn", "Sn", "Sn", "Sn", "Sn", "P", "P", "P", "P", "In", "In", "In", "In", "In", "In", "P", "P", "P", "P", "P", "P", "In", "In", "In", "In", "In", "In", "P", "P", "P", "P", "P", "P", "In", "In", "In", "In", "In", "In", "P", "P", "P", "P", "P", "P", "In", "In", "In", "In", "In", "In", "P", "P", "P", "P", "P", "P", "In", "In", "In", "In", "In", "In", "P", "P", "P", "P", "P", "P", "In", "In", "In", "In", "In", "In", "P", "P", "P", "P", "P", "P", "In", "In", "In", "In", "In", "In", "P", "P", "P", "P", "P", "P", "In", "In", "In", "In", "In", "In", "P", "P", "P", "P", "P", "P", "Sn", "Sn", "Sn", "Sn", "Sn", "Sn", "Sn", "Sn", "Sn", "Sn", "Sn", "Sn", "Sn", "Sn", "Sn", "Sn", "Sn", "Sn", "Sn", "Sn", "Sn", "Sn", "Sn", "Sn", "Sn", "Sn", "Sn", "Sn", "Sn", "Sn", "Sn", "Sn", "Sn", "Sn", "Sn", "Sn", "Sn", "Sn", "Sn", "Sn", "Sn", "Sn", "Sn", "Sn", "Sn", "Sn", "Sn", "Sn"], "cartesian_positions_angstrom": [[1.982, 1.289, -15.698], [6.177, 11.169, -15.716], [6.31, 1.97, -15.635], [2.186, 10.485, -15.711], [6.285, 5.034, -15.44], [2.137, 7.513, -15.394], [6.215, 8.143, -15.401], [2.06, 4.334, -15.435], [8.246, 0.522, -13.778], [4.083, 12.0, -13.818], [4.227, 4.354, -13.533], [8.395, 8.171, -13.546], [8.305, 4.31, -13.39], [4.141, 8.195, -13.36], [4.206, 1.862, -12.228], [0.022, 10.644, -12.217], [8.342, 6.298, -11.777], [4.173, 6.213, -11.756], [4.128, 10.283, -11.874], [-0.031, 2.251, -11.86], [2.096, 2.078, -10.423], [6.25, 10.444, -10.43], [6.254, 2.046, -10.362], [2.079, 10.479, -10.362], [2.077, 6.269, -10.275], [6.263, 6.245, -10.27], [2.08, 4.142, -8.871], [6.252, 8.38, -8.876], [2.087, 0.028, -8.861], [6.261, 12.493, -8.864], [6.259, 4.13, -8.852], [2.08, 8.388, -8.86], [4.176, 12.544, -7.39], [4.166, 4.173, -7.383], [4.171, 8.366, -7.381], [-0.001, 12.502, -7.39], [0.001, 4.154, -7.377], [-0.011, 8.35, -7.386], [4.174, 2.096, -5.895], [4.173, 6.267, -5.91], [4.174, 10.453, -5.905], [-0.001, 2.067, -5.903], [-0.001, 6.256, -5.911], [-0.0, 10.426, -5.896], [6.262, 10.436, -4.428], [6.262, 2.087, -4.428], [6.262, 6.262, -4.428], [2.087, 10.436, -4.428], [2.087, 2.087, -4.428], [2.087, 6.262, -4.428], [6.262, 0.0, -2.952], [6.262, 4.174, -2.952], [6.262, 8.349, -2.952], [2.087, 0.0, -2.952], [2.087, 4.174, -2.952], [2.087, 8.349, -2.952], [0.0, 8.349, -1.476], [0.0, 12.524, -1.476], [0.0, 4.174, -1.476], [4.174, 8.349, -1.476], [4.174, 12.524, -1.476], [4.174, 4.174, -1.476], [0.0, 10.436, 0.0], [0.0, 2.087, 0.0], [0.0, 6.262, 0.0], [4.174, 10.436, 0.0], [4.174, 2.087, 0.0], [4.174, 6.262, 0.0], [2.087, 6.262, 1.476], [2.087, 10.436, 1.476], [2.087, 2.087, 1.476], [6.262, 6.262, 1.476], [6.262, 10.436, 1.476], [6.262, 2.087, 1.476], [2.087, 8.349, 2.952], [2.087, 0.0, 2.952], [2.087, 4.174, 2.952], [6.262, 8.349, 2.952], [6.262, 0.0, 2.952], [6.262, 4.174, 2.952], [4.174, 4.174, 4.428], [4.174, 8.349, 4.428], [4.174, 12.524, 4.428], [0.0, 4.174, 4.428], [0.0, 8.349, 4.428], [0.0, 0.0, 4.428], [4.176, 6.272, 5.901], [4.177, 10.438, 5.922], [4.175, 2.078, 5.892], [0.001, 6.27, 5.894], [0.002, 10.438, 5.924], [0.005, 2.079, 5.9], [6.259, 2.064, 7.36], [6.269, 6.295, 7.368], [6.263, 10.442, 7.412], [2.096, 2.063, 7.37], [2.084, 6.287, 7.366], [2.091, 10.445, 7.411], [2.098, 4.175, 8.789], [6.264, 4.176, 8.776], [6.268, 8.352, 8.901], [6.268, 0.014, 8.894], [2.101, 0.011, 8.907], [2.087, 8.348, 8.887], [4.188, 4.198, 10.24], [8.35, 4.149, 10.224], [0.005, 0.045, 10.384], [4.17, 8.319, 10.376], [8.36, 8.366, 10.39], [4.192, 0.014, 10.401], [4.21, 2.178, 11.794], [-0.002, 6.186, 11.744], [4.174, 6.2, 11.829], [8.35, 2.168, 11.836], [0.011, 10.482, 11.875], [4.182, 10.409, 11.856], [6.303, 5.734, 13.341], [2.13, 2.682, 13.324], [2.105, 10.482, 13.493], [6.255, 2.678, 13.419], [2.035, 5.728, 13.337], [6.259, 10.451, 13.482], [2.616, 0.403, 15.182], [6.88, 8.059, 15.16], [1.586, 8.05, 15.186], [5.67, 0.236, 15.264], [8.212, 1.904, 16.09], [4.178, 6.632, 16.124], [8.417, 5.012, 16.178], [4.236, 3.51, 16.151], [4.166, 9.871, 16.303], [8.35, 11.171, 16.3], [1.908, 0.438, 18.163], [6.095, 11.364, 18.29], [1.946, 3.5, 18.069], [5.999, 1.938, 18.175], [1.872, 6.676, 18.176], [6.134, 5.076, 18.156], [1.875, 9.728, 18.268], [6.115, 8.182, 18.136], [3.973, 1.938, 20.438], [8.056, 12.978, 20.341], [3.787, 5.051, 20.16], [8.012, 3.552, 20.176], [3.893, 8.175, 20.373], [8.093, 6.703, 20.311], [3.788, 11.35, 20.206], [8.066, 9.824, 20.363], [1.632, 1.862, 22.404], [5.851, 0.485, 22.431], [1.662, 5.014, 22.342], [5.939, 3.608, 22.46], [1.711, 8.146, 22.461], [5.817, 6.694, 22.334], [1.662, 11.264, 22.49], [5.799, 9.943, 22.428], [3.592, 3.81, 24.426], [7.815, 1.741, 24.487], [3.735, 6.889, 24.605], [7.928, 4.916, 24.65], [3.655, 10.041, 24.567], [7.692, 8.005, 24.428], [3.658, 13.17, 24.543], [7.859, 11.131, 24.616]]}}, {"contact_face": "(110)", "contact_strains_percent": [5.9, -6.9], "area_angstrom2": 52.3, "formula": "In24P27Sn32", "electron_barrier_eV": 0.11, "hole_barrier_eV": 1.22, "interface_energy_J_per_m2": 0.4, "rough_electron_barriers_at_the_semiconductors_upper_and_lower_faces_from_the_field_in_its_middle_eV": [0.19, 0.04], "k_mesh": [6, 4, 1], "largest_force_eV_per_angstrom": 0.085, "relaxation_settled": true, "thickest_mixed_layer_angstrom": 0.0, "contact_atoms": 32, "contact_atoms_over_3.6_angstrom_from_the_semiconductors": 26, "structure_from_the_learned_potential": {"lattice_angstrom": [[4.174, 4.174, 0.0], [-8.349, 4.174, 0.0], [4.212, -0.405, 43.328]], "species": ["Sn", "Sn", "Sn", "Sn", "Sn", "Sn", "Sn", "Sn", "P", "P", "P", "In", "In", "In", "P", "P", "P", "In", "In", "In", "P", "P", "P", "In", "In", "In", "P", "P", "P", "In", "In", "In", "P", "P", "P", "In", "In", "In", "P", "P", "P", "In", "In", "In", "P", "P", "P", "In", "In", "In", "P", "P", "P", "In", "In", "In", "P", "P", "P", "Sn", "Sn", "Sn", "Sn", "Sn", "Sn", "Sn", "Sn", "Sn", "Sn", "Sn", "Sn", "Sn", "Sn", "Sn", "Sn", "Sn", "Sn", "Sn", "Sn", "Sn", "Sn", "Sn", "Sn"], "cartesian_positions_angstrom": [[-6.061, 5.81, -16.968], [-2.265, 6.713, -16.978], [-2.074, 2.096, -16.682], [2.427, 3.918, -15.098], [-2.417, 4.444, -15.096], [0.004, 4.17, -13.464], [-4.726, 4.198, -13.359], [-7.797, 4.142, -13.352], [-0.015, 6.246, -11.865], [0.018, 2.096, -11.861], [-4.175, 6.257, -11.8], [-2.088, 2.085, -10.369], [2.079, 2.15, -10.311], [-2.078, 6.195, -10.314], [-6.261, 4.171, -8.91], [-2.081, 4.133, -8.849], [2.083, 4.21, -8.848], [-4.191, 4.171, -7.386], [4.191, 4.176, -7.385], [-0.001, 4.174, -7.355], [-4.174, 6.259, -5.926], [0.006, 2.078, -5.913], [-4.178, 2.093, -5.913], [-2.087, 2.087, -4.428], [-2.087, 6.262, -4.428], [-6.262, 6.262, -4.428], [-2.087, 4.174, -2.952], [-6.262, 4.174, -2.952], [2.087, 4.174, -2.952], [4.174, 4.174, -1.476], [0.0, 4.174, -1.476], [-4.174, 4.174, -1.476], [0.0, 2.087, 0.0], [-4.174, 2.087, 0.0], [-4.174, 6.262, 0.0], [-2.087, 6.262, 1.476], [2.087, 2.087, 1.476], [-2.087, 2.087, 1.476], [-6.262, 4.174, 2.952], [2.087, 4.174, 2.952], [-2.087, 4.174, 2.952], [0.0, 4.174, 4.428], [-4.174, 4.174, 4.428], [0.0, 0.0, 4.428], [-4.171, 2.091, 5.909], [-4.174, 6.261, 5.924], [-0.004, 2.082, 5.91], [2.075, 2.075, 7.378], [-2.088, 2.087, 7.376], [-2.076, 6.276, 7.379], [2.044, 4.167, 8.859], [-2.043, 4.18, 8.857], [-6.262, 4.175, 8.891], [-4.119, 4.197, 10.306], [4.119, 4.155, 10.312], [-0.001, 4.168, 10.404], [-0.026, 2.02, 11.852], [-4.156, 2.148, 11.836], [-4.177, 6.261, 11.845], [-6.263, 5.706, 13.383], [-2.08, 6.819, 13.364], [-2.099, 2.096, 13.503], [1.457, 3.812, 15.178], [-1.487, 4.571, 15.192], [-4.192, 6.234, 16.214], [-4.141, 3.038, 16.243], [-0.027, 1.106, 16.249], [2.091, 3.296, 18.184], [-2.013, 2.245, 18.178], [-2.052, 5.33, 18.196], [-6.185, 4.336, 18.096], [-4.175, 4.766, 20.396], [-4.098, 7.932, 20.319], [0.006, 2.728, 20.408], [0.101, 5.824, 20.297], [2.195, 4.841, 22.316], [-2.048, 3.774, 22.485], [-2.066, 6.843, 22.28], [-6.197, 5.87, 22.463], [-4.1, 6.384, 24.714], [0.033, 1.16, 24.71], [0.199, 4.234, 24.477], [-4.29, 3.308, 24.478]]}, "structure_relaxed_in_r2scan": {"lattice_angstrom": [[4.174, 4.174, 0.0], [-8.349, 4.174, 0.0], [4.196, -0.472, 43.298]], "species": ["Sn", "Sn", "Sn", "Sn", "Sn", "Sn", "Sn", "Sn", "P", "P", "P", "In", "In", "In", "P", "P", "P", "In", "In", "In", "P", "P", "P", "In", "In", "In", "P", "P", "P", "In", "In", "In", "P", "P", "P", "In", "In", "In", "P", "P", "P", "In", "In", "In", "P", "P", "P", "In", "In", "In", "P", "P", "P", "In", "In", "In", "P", "P", "P", "Sn", "Sn", "Sn", "Sn", "Sn", "Sn", "Sn", "Sn", "Sn", "Sn", "Sn", "Sn", "Sn", "Sn", "Sn", "Sn", "Sn", "Sn", "Sn", "Sn", "Sn", "Sn", "Sn", "Sn"], "cartesian_positions_angstrom": [[-6.067, 5.795, -16.952], [-2.315, 6.68, -16.954], [-2.047, 2.073, -16.675], [2.411, 3.892, -15.088], [-2.407, 4.418, -15.087], [-0.001, 4.171, -13.452], [-4.714, 4.221, -13.35], [-7.802, 4.137, -13.362], [-0.011, 6.267, -11.869], [0.013, 2.082, -11.867], [-4.17, 6.266, -11.798], [-2.088, 2.086, -10.381], [2.078, 2.155, -10.328], [-2.073, 6.194, -10.326], [-6.261, 4.175, -8.905], [-2.081, 4.135, -8.843], [2.081, 4.212, -8.843], [-4.194, 4.174, -7.396], [4.195, 4.175, -7.396], [0.0, 4.174, -7.363], [-4.174, 6.262, -5.913], [0.005, 2.08, -5.903], [-4.179, 2.094, -5.903], [-2.087, 2.087, -4.428], [-2.087, 6.262, -4.428], [-6.262, 6.262, -4.428], [-2.087, 4.174, -2.952], [-6.262, 4.174, -2.952], [2.087, 4.174, -2.952], [4.174, 4.174, -1.476], [0.0, 4.174, -1.476], [-4.174, 4.174, -1.476], [0.0, 2.087, 0.0], [-4.174, 2.087, 0.0], [-4.174, 6.262, 0.0], [-2.087, 6.262, 1.476], [2.087, 2.087, 1.476], [-2.087, 2.087, 1.476], [-6.262, 4.174, 2.952], [2.087, 4.174, 2.952], [-2.087, 4.174, 2.952], [0.0, 4.174, 4.428], [-4.174, 4.174, 4.428], [0.0, 0.0, 4.428], [-4.171, 2.092, 5.899], [-4.176, 6.261, 5.915], [-0.007, 2.082, 5.9], [2.073, 2.067, 7.388], [-2.09, 2.082, 7.387], [-2.075, 6.279, 7.388], [2.04, 4.161, 8.854], [-2.043, 4.179, 8.847], [-6.265, 4.172, 8.891], [-4.114, 4.207, 10.313], [4.112, 4.142, 10.322], [-0.005, 4.161, 10.412], [-0.017, 2.009, 11.856], [-4.157, 2.15, 11.824], [-4.17, 6.258, 11.867], [-6.258, 5.729, 13.402], [-2.058, 6.802, 13.388], [-2.112, 2.069, 13.482], [1.392, 3.838, 15.134], [-1.506, 4.53, 15.171], [-4.17, 6.172, 16.27], [-4.187, 3.016, 16.221], [0.006, 1.023, 16.265], [2.064, 3.339, 18.047], [-2.008, 2.301, 18.137], [-1.981, 5.341, 18.113], [-6.134, 4.382, 18.137], [-4.228, 4.807, 20.469], [-4.098, 7.91, 20.344], [0.075, 2.735, 20.382], [0.096, 5.848, 20.299], [2.258, 4.862, 22.295], [-2.084, 3.784, 22.392], [-2.027, 6.934, 22.238], [-6.227, 5.907, 22.511], [-4.112, 6.408, 24.747], [0.029, 1.114, 24.743], [0.19, 4.27, 24.482], [-4.321, 3.312, 24.46]]}}, {"contact_face": "(110)", "contact_strains_percent": [4.8, 0.3], "area_angstrom2": 69.7, "formula": "In32P35Sn39", "electron_barrier_eV": 0.42, "hole_barrier_eV": 0.91, "interface_energy_J_per_m2": 0.45, "k_mesh": [4, 4, 1], "largest_force_eV_per_angstrom": 0.072, "relaxation_settled": true, "thickest_mixed_layer_angstrom": 0.0, "contact_atoms": 39, "contact_atoms_over_3.6_angstrom_from_the_semiconductors": 30, "structure_from_the_learned_potential": {"lattice_angstrom": [[-8.349, 0.0, 0.0], [-4.174, -8.349, 0.0], [-0.717, -1.637, 41.283]], "species": ["Sn", "Sn", "Sn", "Sn", "Sn", "Sn", "Sn", "Sn", "Sn", "Sn", "P", "P", "P", "In", "In", "In", "In", "P", "P", "P", "P", "In", "In", "In", "In", "P", "P", "P", "P", "In", "In", "In", "In", "P", "P", "P", "P", "In", "In", "In", "In", "P", "P", "P", "P", "In", "In", "In", "In", "P", "P", "P", "P", "In", "In", "In", "In", "P", "P", "P", "P", "In", "In", "In", "In", "P", "P", "P", "P", "In", "In", "In", "In", "P", "P", "P", "P", "Sn", "Sn", "Sn", "Sn", "Sn", "Sn", "Sn", "Sn", "Sn", "Sn", "Sn", "Sn", "Sn", "Sn", "Sn", "Sn", "Sn", "Sn", "Sn", "Sn", "Sn", "Sn", "Sn", "Sn", "Sn", "Sn", "Sn", "Sn", "Sn"], "cartesian_positions_angstrom": [[-9.908, -6.62, -16.08], [-6.236, -5.756, -15.54], [-6.444, -2.47, -15.686], [-1.974, -0.519, -15.23], [-10.393, -3.693, -15.219], [-4.371, -4.539, -13.624], [-8.091, -4.022, -13.44], [-8.877, -8.084, -13.668], [-7.866, -0.134, -13.453], [-4.233, -2.119, -12.162], [-8.388, -6.161, -11.924], [-4.156, -6.421, -11.863], [-8.256, -2.074, -11.765], [-2.071, -2.073, -10.41], [-6.288, -6.311, -10.399], [-6.226, -2.097, -10.246], [-10.432, -6.22, -10.343], [-2.085, -0.012, -8.876], [-6.26, 0.035, -8.846], [-6.272, -4.237, -8.861], [-2.081, -4.142, -8.87], [-0.006, 0.017, -7.379], [-4.168, -0.001, -7.381], [-8.354, -4.189, -7.374], [-4.175, -4.182, -7.392], [-4.173, -6.255, -5.901], [-8.348, -6.271, -5.9], [-8.347, -2.086, -5.919], [-4.175, -2.095, -5.917], [-6.262, -2.087, -4.428], [-2.087, -2.087, -4.428], [-6.262, -6.262, -4.428], [-10.436, -6.262, -4.428], [-10.436, -8.349, -2.952], [-6.262, -8.349, -2.952], [-6.262, -4.174, -2.952], [-2.087, -4.174, -2.952], [-4.174, -4.174, -1.476], [-8.349, -4.174, -1.476], [0.0, 0.0, -1.476], [-4.174, 0.0, -1.476], [-4.174, -2.087, 0.0], [-8.349, -2.087, 0.0], [-4.174, -6.262, 0.0], [-8.349, -6.262, 0.0], [-10.436, -6.262, 1.476], [-6.262, -6.262, 1.476], [-6.262, -2.087, 1.476], [-2.087, -2.087, 1.476], [-2.087, -4.174, 2.952], [-6.262, -4.174, 2.952], [-10.436, -8.349, 2.952], [-6.262, -8.349, 2.952], [-4.174, 0.0, 4.428], [0.0, 0.0, 4.428], [-4.174, -4.174, 4.428], [-8.349, -4.174, 4.428], [-8.349, -6.273, 5.907], [-4.172, -6.273, 5.908], [-4.178, -2.076, 5.908], [-8.348, -2.077, 5.91], [-2.09, -2.058, 7.378], [-6.262, -2.053, 7.386], [-10.434, -6.29, 7.381], [-6.262, -6.289, 7.378], [-2.087, -4.174, 8.797], [-6.262, -4.175, 8.796], [-2.086, -0.001, 8.92], [-6.259, 0.006, 8.932], [-8.349, -4.158, 10.254], [-4.174, -4.19, 10.253], [-12.528, -8.342, 10.43], [-4.166, 0.004, 10.434], [-8.347, -2.14, 11.832], [-8.357, -6.18, 11.816], [-4.159, -2.181, 11.826], [-4.195, -6.188, 11.86], [-6.245, -2.639, 13.405], [-6.283, -5.651, 13.414], [-2.085, -2.676, 13.424], [-10.447, -5.73, 13.437], [-4.308, -1.032, 15.432], [-12.488, -7.55, 15.55], [-8.373, -2.349, 15.74], [-8.281, -6.243, 15.693], [-4.183, -4.261, 15.76], [-6.577, -4.146, 17.511], [-10.74, -2.37, 17.574], [-6.376, -0.737, 17.606], [-6.342, -7.539, 17.641], [-10.665, -5.84, 17.591], [-8.709, -4.37, 19.63], [-4.54, -2.81, 19.638], [-8.622, -1.055, 19.643], [-4.458, 0.672, 19.641], [-12.881, -6.035, 19.621], [-6.748, -5.735, 21.648], [-10.903, -4.115, 21.768], [-6.803, -2.473, 21.68], [-2.616, -0.746, 21.613], [-10.99, -7.446, 21.613], [-8.923, -5.983, 23.774], [-4.777, -4.649, 23.815], [-9.044, -2.673, 23.72], [-4.631, -1.6, 23.612], [-9.03, 0.48, 23.649]]}, "structure_relaxed_in_r2scan": {"lattice_angstrom": [[-8.349, 0.0, 0.0], [-4.174, -8.349, 0.0], [-0.695, -1.656, 41.325]], "species": ["Sn", "Sn", "Sn", "Sn", "Sn", "Sn", "Sn", "Sn", "Sn", "Sn", "P", "P", "P", "In", "In", "In", "In", "P", "P", "P", "P", "In", "In", "In", "In", "P", "P", "P", "P", "In", "In", "In", "In", "P", "P", "P", "P", "In", "In", "In", "In", "P", "P", "P", "P", "In", "In", "In", "In", "P", "P", "P", "P", "In", "In", "In", "In", "P", "P", "P", "P", "In", "In", "In", "In", "P", "P", "P", "P", "In", "In", "In", "In", "P", "P", "P", "P", "Sn", "Sn", "Sn", "Sn", "Sn", "Sn", "Sn", "Sn", "Sn", "Sn", "Sn", "Sn", "Sn", "Sn", "Sn", "Sn", "Sn", "Sn", "Sn", "Sn", "Sn", "Sn", "Sn", "Sn", "Sn", "Sn", "Sn", "Sn", "Sn"], "cartesian_positions_angstrom": [[-9.881, -6.615, -16.027], [-6.254, -5.713, -15.449], [-6.478, -2.536, -15.704], [-1.983, -0.47, -15.221], [-10.382, -3.643, -15.278], [-4.29, -4.512, -13.648], [-8.16, -4.075, -13.428], [-8.856, -8.087, -13.642], [-7.865, -0.12, -13.486], [-4.253, -2.12, -12.12], [-8.376, -6.201, -11.892], [-4.127, -6.4, -11.884], [-8.267, -2.074, -11.806], [-2.06, -2.066, -10.424], [-6.256, -6.313, -10.408], [-6.267, -2.106, -10.243], [-10.433, -6.221, -10.336], [-2.081, -0.013, -8.88], [-6.264, 0.031, -8.845], [-6.269, -4.245, -8.86], [-2.081, -4.134, -8.878], [-0.005, 0.015, -7.379], [-4.168, -0.0, -7.388], [-8.354, -4.192, -7.38], [-4.173, -4.183, -7.396], [-4.174, -6.256, -5.898], [-8.35, -6.271, -5.898], [-8.348, -2.088, -5.915], [-4.175, -2.093, -5.914], [-6.262, -2.087, -4.428], [-2.087, -2.087, -4.428], [-6.262, -6.262, -4.428], [-10.436, -6.262, -4.428], [-10.436, -8.349, -2.952], [-6.262, -8.349, -2.952], [-6.262, -4.174, -2.952], [-2.087, -4.174, -2.952], [-4.174, -4.174, -1.476], [-8.349, -4.174, -1.476], [0.0, 0.0, -1.476], [-4.174, 0.0, -1.476], [-4.174, -2.087, 0.0], [-8.349, -2.087, 0.0], [-4.174, -6.262, 0.0], [-8.349, -6.262, 0.0], [-10.436, -6.262, 1.476], [-6.262, -6.262, 1.476], [-6.262, -2.087, 1.476], [-2.087, -2.087, 1.476], [-2.087, -4.174, 2.952], [-6.262, -4.174, 2.952], [-10.436, -8.349, 2.952], [-6.262, -8.349, 2.952], [-4.174, 0.0, 4.428], [0.0, 0.0, 4.428], [-4.174, -4.174, 4.428], [-8.349, -4.174, 4.428], [-8.352, -6.271, 5.901], [-4.177, -6.27, 5.908], [-4.178, -2.077, 5.907], [-8.351, -2.077, 5.907], [-2.091, -2.06, 7.384], [-6.264, -2.057, 7.386], [-10.435, -6.282, 7.381], [-6.27, -6.284, 7.379], [-2.086, -4.172, 8.808], [-6.279, -4.172, 8.804], [-2.093, 0.005, 8.908], [-6.263, 0.01, 8.912], [-8.355, -4.152, 10.283], [-4.186, -4.187, 10.244], [-12.528, -8.338, 10.406], [-4.177, 0.014, 10.415], [-8.367, -2.114, 11.84], [-8.339, -6.187, 11.837], [-4.197, -2.168, 11.801], [-4.182, -6.19, 11.835], [-6.263, -2.636, 13.392], [-6.241, -5.67, 13.434], [-2.14, -2.598, 13.432], [-10.442, -5.715, 13.423], [-4.219, -0.999, 15.405], [-12.5, -7.494, 15.455], [-8.285, -2.308, 15.79], [-8.287, -6.193, 15.723], [-4.152, -4.231, 15.842], [-6.591, -4.204, 17.516], [-10.722, -2.299, 17.626], [-6.342, -0.778, 17.604], [-6.327, -7.489, 17.582], [-10.64, -5.941, 17.568], [-8.77, -4.352, 19.602], [-4.576, -2.826, 19.623], [-8.604, -1.043, 19.712], [-4.45, 0.62, 19.66], [-12.865, -6.051, 19.619], [-6.756, -5.705, 21.62], [-10.91, -4.085, 21.787], [-6.83, -2.528, 21.718], [-2.623, -0.775, 21.688], [-10.969, -7.385, 21.674], [-8.927, -6.022, 23.756], [-4.777, -4.721, 23.775], [-9.052, -2.716, 23.753], [-4.663, -1.656, 23.634], [-8.996, 0.414, 23.724]]}}], "notes_on_the_results": {"notes": ["in cells 2 and 3 the two interfaces together are rich in the semiconductor's anions, as the search could choose among a face's endings and add atoms; a real contact with fewer to draw on could have another barrier", "the chemical potentials given are in the middle of the range that the two crystals allow; the search could add or remove atoms at those, as if from a reservoir, and the interface energy includes what that gained; had the two crystals been their only source, with pure elements left over, the same cells would give about 0.6 J/m², or less if those elements reacted in turn", "at electron barriers under 0.09 eV the Fermi level is inside r²SCAN's own conduction band, whose electrons may hold the barrier up"]}, "run_times": ["structure search with the learned potential PET-MAD, 3 runs (83 to 164 atoms): 335 to 799 s each on 16 vCPUs (AMD EPYC).", "r²SCAN relaxation in our DFT code, 3 runs (83 to 164 atoms): 56 to 285 s each on 16 vCPUs (AMD EPYC, Intel Xeon).", "r²SCAN single point in our DFT code (164 atoms): 159 s on 60 vCPUs (AMD EPYC).", "r²SCAN single point in our DFT code, 2 runs (83 to 106 atoms): 133 to 201 s each on 16 vCPUs (AMD EPYC, Intel Xeon)."]}